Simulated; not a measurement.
{"formula": "Li3CuFe2O6", "space_group": "C2/m", "property": "magnetic ground state among collinear orders", "method": {"name": "r²SCAN+U (U = 2.5 eV on Fe)", "program": "dft", "known_error": "On oxides and halides with a U in our tests, it told rightly whether a magnet has a net moment or is an antiferromagnet in 158 of 184, missed measured ordered moments by 0.3 μB on average, and gave an order to 10 of 11 that really have none. Its competing phases and elements may have used any of our builds. Put on one zero, their energies agreed within 0.13 meV per atom in nine of ten, but about one magnetic run in fifty ended in another state."}, "notes": ["The moments are spins alone, and a site's is that within a sphere whose radius is about 0.4 of its atom's shortest bond.", "A label such as O1 counts that element's sites, in the structure's order.", "r²SCAN binds monovalent Cu in oxides too weakly against divalent Cu and the metal, by about 0.1 eV for each Cu atom in our test against measurement. So it makes Cu₂O unstable against CuO and Cu, though the real one is stable."], "caution": "Some of these results are doubtful; see the notes after them.", "structure": {"cell": {"a": 12.826, "b": 2.935, "c": 5.878, "beta": 103.72}, "sites": [["Li", "2a", 0, 0, 0], ["Li", "4i", 0.338, 0, 0.6672], ["Cu", "2c", 0, 0, 0.5], ["Fe", "4i", 0.3337, 0, 0.1707], ["O", "4i", 0.1611, 0, 0.5898], ["O", "4i", 0.1698, 0, 0.0719], ["O", "4i", 0.4964, 0, 0.2651]], "relaxed_in": "r²SCAN+U (U = 2.5 eV on Fe)", "starting_structure": "a calculated one from the Materials Project"}, "values": {"magnetic_order": "antiferromagnetic", "kind_of_order_is_decided_in_this_method": true, "net_moment_μB_per_formula_unit": 0.0, "site_moments_μB": {"Cu": [1.0, -1.0], "Fe": [3.99, -3.99], "O1": [0.37, -0.37], "O2": [0.32, -0.32], "O3": [0.42, -0.42]}, "list_of_orders": [{"order": "the ground state's order (spins opposed in none of the Cu–Fe pairs at 2.91 Å, none of the Fe–Fe pairs at 2.96 Å, none at 5.03 Å, all at 5.07 Å and none at 5.10 Å)", "energy_meV_per_magnetic_atom": -6.8}, {"order": "spins opposed in none of the Cu–Fe pairs at 2.91 Å, all of the Fe–Fe pairs at 2.96 Å, none at 5.03 Å, all at 5.07 Å and all at 5.10 Å", "energy_meV_per_magnetic_atom": -5.4}, {"order": "spins opposed in none of the Cu–Fe pairs at 2.91 Å, all of the Fe–Fe pairs at 2.96 Å, none at 5.03 Å, none at 5.07 Å and all at 5.10 Å", "energy_meV_per_magnetic_atom": -5.1}, {"order": "parallel spins", "energy_meV_per_magnetic_atom": 0}, {"order": "spins opposed in all of the Cu–Fe pairs at 2.91 Å, none of the Fe–Fe pairs at 2.96 Å, none at 5.03 Å, all at 5.07 Å and none at 5.10 Å", "energy_meV_per_magnetic_atom": 27}, {"order": "Cu opposed to Fe (spins opposed in all of the Cu–Fe pairs at 2.91 Å, none of the Fe–Fe pairs at 2.96 Å, none at 5.03 Å, none at 5.07 Å and none at 5.10 Å)", "energy_meV_per_magnetic_atom": 27}]}, "ground_state": {"method": "r²SCAN+U", "program": "dft", "energy_above_hull_meV_per_atom": 28}, "notes_on_the_results": {"notes": ["By their coarse meshes of k-points, the list's energies can be several meV off.", "Spins are parallel out to 5.03 Å, and opposed in all of the Fe–Fe pairs at 5.07 Å and in 1/4 of the Cu–Fe pairs at 5.08 Å.", "This is the lowest state found from 19 collinear starts. The list's distances and energies, per Cu or Fe atom, are from rougher runs with fewer k-points, on the structure relaxed from parallel spins. With the full k-points, and relaxed only where that promised a gain, this state lies 6.8 meV per Cu or Fe atom below parallel spins. Relaxing this order promised next to no gain, so its structure is the one to which the parallel start relaxed. The list leaves out further states, from +9.3 up.", "The crystal has moments on Cu, which has no U, and in our tests on such compounds the gap in r²SCAN+U was typically a third of HSE06's."]}}